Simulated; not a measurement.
{"formula": "Y4C2Bi", "space_group": "Cmcm", "property": "a calculation that gave no result", "of": {"calculation": "magnetocrystalline anisotropy", "settings": {"functional": "r2SCAN", "self-consistent": false}}, "method": {"name": "magnetocrystalline anisotropy, for the crystal as relaxed in r²SCAN", "program": "dft"}, "notes": ["The remaining notes are on the crystal's structure and ground state.", "r²SCAN can give a metal moments that are too large, or that the real one lacks, and can choose the wrong order."], "caution": "The crystal's structure or ground state is in some doubt; see the notes after the results.", "structure": {"cell": {"a": 3.854, "b": 12.401, "c": 12.931}, "sites": [["Y", "4a", 0, 0, 0], ["Y", "4c", 0, 0.4166, 0.25], ["Y", "8f", 0, 0.2598, 0.6013], ["C", "8f", 0, 0.3633, 0.0585], ["Bi", "4c", 0, 0.1102, 0.25]], "relaxed_in": "r²SCAN", "starting_structure": "a calculated one from the Alexandria database"}, "ground_state": {"method": "r²SCAN", "program": "dft", "energy_above_hull_meV_per_atom": 6, "magnetic_order": "ferromagnetic", "kind_of_order_is_decided_in_this_method": false}, "notes_on_the_results": {"notes": ["The anisotropy is not settled, since the spins' response to spin–orbit coupling could not be solved.", "The remaining notes are on the crystal's structure and ground state.", "The magnetic order is undecided, since a rougher run with opposed spins, which are slight within the atomic spheres, ended near or below parallel spins and wasn't followed up."]}, "run_times": {"this_calculation": ["r²SCAN single point with force-theorem magnetic anisotropy, stopped by an error (14 atoms, 180 k-points, spin-polarised): 58 s on 16 vCPUs (AMD EPYC)."]}}